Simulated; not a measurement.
{"formula": "Sr2Rh2Al3", "space_group": "C2/m", "property": "orbital make-up of the electronic states", "method": {"name": "r²SCAN, with Löwdin's projections of the states", "program": "our DFT code", "known_error": "In our tests on 61 crystals, our DFT code and VASP agreed within 0.05 eV on a centre and 1 point on a share nine times in ten, but another choice of orbitals often changes a share by 10 to 60% of itself, and typically moves a centre by 0.1 eV, or by 0.3 for an early metal's d and 0.7 for a metal's p."}, "notes": ["Our DFT code projects the states on free atoms' orbitals, made orthogonal by Löwdin's method, and our own script averages over energy, so counts and shares are approximate.", "A shell's centre is the mean energy of the middle 80% of its filled states, over all its element's atoms, and its marks are the means around their 10% and 90% points. Its count includes its share of the bonds, so a formally empty shell has one too.", "Energies are from the Fermi level, and states are counted down to −12 eV, or −17 for Al 3p. A shell may have gaps between its marks, so its centre is a mean and needn't be a level. Weight in a distant band can pull a mark far out, and the centre too.", "Densities of states are of both spins, and are converged to about 5%, except beside narrow peaks and in dips. Those at the Fermi level are averaged over about 0.1 eV, so beside a steep edge they take in its tail.", "The rest of the states lies in shells that aren't named, such as most elements' outer s, or in no orbital, as between the atoms. Most metals' empty p shells aren't projected on, so their neighbours' counts and shares take in part of that weight.", "The empty d shell of Sr is projected on for the shares, and not for the counts.", "The d shell of Sr is wide enough to take in part of the neighbours' states, so its weight at the Fermi level can be too high."], "structure": {"cell": {"a": 11.454, "b": 4.04, "c": 7.605, "beta": 119.79}, "sites": [["Sr", "4i", 0.364, 0, 0.2353], ["Rh", "4i", 0.3741, 0, 0.7897], ["Al", "2a", 0, 0, 0], ["Al", "4i", 0.1598, 0, 0.4317]], "relaxed_in": "r²SCAN", "starting_structure": "a calculated one from the Alexandria database"}, "values": {"filled_shells": {"Rh 4d": {"electrons_per_atom": 8.7, "centre_eV": -2.47, "lower_mark_eV": -4.0, "upper_mark_eV": -1.3}, "Al 3p": {"electrons_per_atom": 2.3, "centre_eV": -2.72, "lower_mark_eV": -5.9, "upper_mark_eV": -0.5}}, "states_at_the_fermi_level_per_eV_per_atom": 0.41, "mean_states_per_eV_per_atom_in_ranges_from_the_fermi_level": {"−1.5 to 0 eV": 0.52, "−0.3 to 0 eV": 0.45, "0 to 0.3 eV": 0.47, "0 to 1.5 eV": 0.5}, "shares_at_the_fermi_level_percent": {"Al 3p": 39, "Sr 4d": 25, "Rh 4d": 22, "the rest": 14}, "states_at_the_fermi_level_per_eV_per_atom_of_its_element": {"Sr 4d": 0.37, "Rh 4d": 0.31, "Al 3p": 0.38}}, "ground_state": {"method": "r²SCAN", "program": "our DFT code", "energy_above_hull_meV_per_atom": 74, "magnetic_order": "none"}, "notes_on_the_results": {"notes": ["Within 1.5 eV of the Fermi level the density of states, per eV and atom and averaged over about 0.1 eV, is highest (0.62) at +1.30 eV. Within 1.5 eV of the Fermi level it is lowest (0.35) at +0.75 eV."]}, "run_times": {"this_property": ["Our DFT code, r²SCAN single point with density of states, 2 runs (7 atoms, 10×10×10 k-mesh, 19×19×19 k-mesh for the density of states): 58 to 64 s each on 16 vCPUs (AMD EPYC).", "Of these, the runs added for the analysis of the shells (methods run: r²SCAN) used 17 vCPU-minutes.", "Of these, the runs added for the analysis of the Fermi level (methods run: r²SCAN) used 15 vCPU-minutes.", "A calculation may also rest on runs that weren't added for it."]}}